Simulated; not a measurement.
{"formula": "ZrSi2", "space_group": "Cmcm", "property": "the elastic constants, and the bulk, shear and Young's moduli", "method": {"name": "small strains, starting from the crystal as relaxed in LAK", "program": "VASP 6.6.1", "run_in": "LAK", "as_run": ["VASP strained the relaxed crystal, in LAK."], "in_general": "The cell is strained slightly along each independent direction, its atoms are relaxed, and the elastic constants are read from the stresses, in the ground state's own method and magnetic order. The moduli are Hill's means for a dense polycrystal at 0 K. They say how a perfect crystal gives at first, and nothing of when it yields or breaks. Our DFT code, VASP or ABINIT gives the forces and stresses, and our own scripts fit the constants to them. Outside our DFT code they also relax the atoms, and they correct VASP's stress for its cutoff."}, "notes": ["VASP strained the relaxed crystal, in LAK."], "structure": {"cell": {"a": 3.706, "b": 15.066, "c": 3.669}, "sites": [["Zr", "4c", 0, 0.1066, 0.25], ["Si", "4c", 0, 0.4497, 0.25], ["Si", "4c", 0, 0.7495, 0.25]], "relaxed_in": "LAK", "starting_structure": "a measured one from the Crystallography Open Database"}, "values": {"bulk_modulus_in_GPa": 129, "shear_modulus_in_GPa": 100, "Young's_modulus_in_GPa": 238}, "notes_on_the_results": {"notes": ["Elastic constants in GPa (atoms relaxed under strains of about 2%, x along a and y in the plane of a and b): C₁₁ = 245, C₁₂ = 77.3, C₁₃ = 84.1, C₂₂ = 184, C₂₃ = 66.2, C₃₃ = 299, C₄₄ = 108, C₅₅ = 123, C₆₆ = 114.", "A polycrystal, by Hill's mean: bulk modulus 129 GPa, shear modulus 99.7 GPa, Young's modulus 238 GPa, Poisson's ratio 0.19."]}, "run_times": {"this_calculation": ["The learned potential PET-OMat, finite-difference Hessian to precondition DFT's relaxation, 6 runs (6 atoms): 9 to 12 s each on 4 vCPUs (Intel Xeon), summing to 61 s.", "VASP, LAK relaxation in a fixed cell for the elastic constants, 6 runs (6 atoms, 18×18×18 k-mesh): from 25 min to 35 min (both of those: 3 steps) on 32 vCPUs (AMD EPYC), summing to 2.9 h.", "Together these used 93 vCPU-hours."]}}